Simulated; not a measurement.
{"formula": "Y3RhIr2ZnIn2", "space_group": "Amm2", "property": "plasma frequency and Fermi velocity", "method": {"name": "r²SCAN", "program": "The DFT code and BoltzTraP2 26.3.1", "known_error": "In our tests on 28 metals, its plasma frequencies missed the measured ones by 13% in the median and were mostly too high, most of all in the magnets Fe and FeSn, at 1.7 and 2.6 times the measured."}, "notes": ["BoltzTraP2 interpolated the bands from 1330 irreducible k-points. The sums over the Fermi surface are at 300 K, without spin–orbit coupling. The plasma frequency is Drude's, unscreened. All electrons are taken to have one mean free path λ, which isn't calculated. Correlations that make electrons heavier are left out."], "values": {"plasma_frequency_eV": 3.14, "rms_fermi_velocity_1e5_m_per_s": 3.33, "resistivity_times_mean_free_path_1e-16_ohm_m2": 18.9, "lowest_plasma_frequency_eV": 2.78, "highest_plasma_frequency_eV": 3.62, "resistivity_times_mean_free_path_along_best_axis_1e-16_ohm_m2": 13.1, "resistivity_times_mean_free_path_along_worst_axis_1e-16_ohm_m2": 28.4}, "structure": {"cell": {"a": 3.882, "b": 12.789, "c": 7.395}, "sites": [["Y", "2a", 0, 0, 0], ["Y", "4d", 0, 0.2005, 0.3712], ["Rh", "2a", 0, 0, 0.5623], ["Ir", "4e", 0.5, 0.1654, 0.0792], ["Zn", "2b", 0.5, 0, 0.3196], ["In", "4e", 0.5, 0.1248, 0.7044]], "relaxed_in": "r²SCAN", "starting_structure": "a calculated one from the Open Quantum Materials Database"}, "ground_state": {"method": "r²SCAN", "program": "dft", "energy_above_hull_meV_per_atom": 19, "magnetic_order": "none"}, "notes_on_the_results": {"notes": ["The plasma frequency is 3.62 eV along a, 2.96 along c and 2.78 along b, with a root mean square of 3.14. On their own k-mesh, these sums have 0.69 states per eV and atom at the Fermi level.", "The resistivity times λ is 13.1 × 10⁻¹⁶ Ω m² along a, 21.1 along c and 28.4 along b, with a harmonic mean of 18.9."]}, "run_times": {"this_property": ["r²SCAN single point with band energies (9 atoms, 240 k-points, bands at 81 k-points): 27 s on 4 vCPUs (AMD EPYC).", "r²SCAN single point with band energies, 6 runs (9 atoms, 240 k-points): from 17 s (bands at 198 k-points) to 52 s (bands at 1,330 k-points) on 16 vCPUs (AMD EPYC), summing to 3.0 min.", "BoltzTraP2, band interpolation and Boltzmann transport, 4 runs (9 atoms, 6 bands): from 5 s (81 irreducible k-points) to 11 s (1,330 irreducible k-points) on 4 vCPUs (AMD EPYC), summing to 26 s.", "Together these used 51 vCPU-minutes."]}}